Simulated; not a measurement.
{"formula": "PdZrF6", "space_group": "P-31c", "property": "Bader charges", "method": {"name": "r²SCAN, with Bader's analysis of the density", "program": "our DFT code", "known_error": "In our tests on over 100 crystals, our DFT code's and VASP's mean charges of an element differed by 0.01 e in the median, and by about 0.3 e at most, in perchlorates, where our DFT code's match a calculation with all the electrons."}, "notes": ["A Bader charge is not an oxidation state: in a salt it's usually smaller, and in an alloy it also counts how the atoms share the space.", "Our own script averages the atoms' charges, and gives any maximum of the density on a bond between two like atoms of a non-metal or metalloid to those atoms.", "The remaining notes are on the crystal's structure and ground state.", "r²SCAN can choose the wrong magnetic order, or give one to a crystal that really has none."], "caution": "The crystal's structure or ground state is in some doubt; see the notes after the results.", "values": {"mean_charges_e": {"Pd": 1.41, "Zr": 2.89, "F": -0.72}, "mean_basin_volumes_Å3": {"Pd": 14.9, "Zr": 9.9, "F": 15.1}}, "structure": {"cell": {"a": 5.169, "c": 10.053}, "sites": [["Pd", "2c", "1/3", "2/3", 0.25], ["Zr", "2b", 0, 0, 0], ["F", "12i", 0.0135, 0.3226, 0.1181]], "relaxed_in": "r²SCAN", "starting_structure": "a calculated one from the Alexandria database"}, "ground_state": {"method": "r²SCAN", "program": "our DFT code", "energy_above_hull_meV_per_atom": 47, "magnetic_order": "antiferromagnetic"}, "notes_on_the_results": {"notes": ["The remaining notes are on the crystal's structure and ground state.", "Another structure of this formula, one from the Materials Project in space group R-3, lies 7 meV per atom below the crystal.", "Without a U, the gap in r²SCAN of a compound with moments on an open d shell can be several times too narrow."]}, "run_times": {"this_property": ["Our DFT code, r²SCAN single point with Bader charges (32 atoms, 128 k-points, spin-polarised): 48 s on 16 vCPUs (Intel Xeon)."]}}